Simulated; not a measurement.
{"film": "amorphous ZrO₂", "gas": "N₂", "method": "Plane-wave PAW DFT in VASP 6.6.1, at Γ, in fixed periodic cells with one neutral molecule or atom of the gas. The learned potential PET-MAD-S 1.6, with D3, proposed the sites and paths, and chose the optimiser's steps. Any structure here was then relaxed on r²SCAN+rVV10's own forces, with a cutoff of 400 eV and VASP's standard PAW datasets for most non-metals. Those settings also gave the vibrations, and leave multiple bonds such as N₂'s about 1% too long. Energies are single points at those structures, with more accurate datasets and a cutoff of 600 eV, in r²SCAN+rVV10, rev-vdW-DF2, PBE0-D3(BJ) and r²SCAN. The last lacks long-range dispersion, and any of them may prefer another site or path than the first's. Spin is assumed to be absent. Energies have no zero-point or thermal term, unless they say so.", "cells": "The film is modelled by 6 periodic cells, with no surface, which were chosen from 12 for a low energy and a wide gap. First the learned potential PET-MAD-S 1.6 quenched them from the melt at a median of about 70 K/ps, with springs to keep hot anions from pairing. r²SCAN, in an earlier build of our DFT code, then aged each by keeping whichever of over 100 local disturbances lowered it, and r²SCAN+rVV10 relaxed it to zero stress. This case tried 5 of them, with their atoms relaxed again in VASP.", "check_against_measurements": "This case has no verdict of its own. r²SCAN+rVV10's medians, with zero-point energy, were compared with measurements by marks that were set beforehand. Plain, melt-quenched amorphous SiO₂ passes, against silica glass. For He, Ne, H₂, O₂, Ar and N₂ the barriers to diffusion are off by 0.11 eV (14%) on average, and the permeabilities, at 200 to 1,000 °C, by a factor of 5. With Kr too, the permeabilities' activation energies are off by 0.16 eV (19%). Ar's barriers are too high, and O₂'s and N₂'s too low. SiO₂ of ordinary density that was built by bond switching is too open: its permeabilities are about 30 times too high, and their activation energies just miss their mark of 25%. A looser set of four barriers to diffusion, whose real films may differ from these cells, is off by 44%, and misses its mark of 35%. He's in amorphous ZrSiO₄ is within 1%, and water's is too low by under 10% in SiO₂ and by about a quarter in porous SiCOH, but H₂'s in hydrogenated carbon is six times too high. Against membranes that probably have pores or defects, with no mark, the activation energies of He and H₂ in SiC:H are six to eight times too high, and in the most methylated SiCOH, He's is about 20% too high and CO₂'s a third of the measured one. So a deposited film may pass a gas far more easily than these cells do.", "known_errors": "These are of the barrier to permeation in r²SCAN+rVV10, with percentages of the values' mean size. A case's cells scatter by 0.42 eV (37%) on average, as a standard deviation, so a median of five is itself rough. In cells of 22 films, nearly all of light elements, eight k-points or single points in a second code (our DFT code) each moved it by under 0.01 eV (under 1%) on average. Relaxing at the final settings moved it by 0.02 eV (1%), mostly through one cell that fell by a fifth. In the learned potential, eight copies of the cell with one molecule lowered it by 0.04 eV (3%) on average, and by up to 0.12 eV, in the 20 that converged. A harder search from another seed gave the same value, to 0.03 eV, in 24 of 28 cells, a lower one in two, a higher one in one, and no path in one. ", "film_alone": {"atoms_in_a_cell": {"O": 72, "Zr": 36}, "density_g_per_cm3": 5.53, "median_gap_at_Γ_eV": {"r²SCAN+rVV10": 4.04, "rev-vdW-DF2": 3.6, "PBE0-D3(BJ)": 5.9, "r²SCAN": 4.06}}, "definitions": "A cell's path is the lowest that was found on which the gas can go on without end, in any one direction, through the periodic film. A window is a narrow place between two voids, and a top is a maximum of the energy along a path. The barrier to permeation is the highest top's energy minus the free gas's, and is negative where the whole path lies below that. The barrier to diffusion is that top's energy minus the cell's lowest site's, for a gas that has come to equilibrium among the sites. The gas has to stay whole, with no new covalent bond, though it may bind to a metal's ion, and H₂O, NH₃, HF and H₂ to any cation. Nothing here includes pinholes, cracks, grain boundaries, pores wider than a cell or transport after a reaction, any of which can carry far more in a real film. The potential searched the windows, dropping any hop in which the gas reacts, and it alone shows that a path joins up. DFT converged those of its tops that could be the highest, and their rivals, and then relaxed to both sides of the highest. A ring is a loop of the film's bonds at that top. The gas is followed in straight lines from the top to the minima on both sides, and may cross the smallest ring well before or after the top, which counts only if that ring is still whole. A larger ring is also named if one was found around the gas at the top. A top's lowest vibration is taken for the one along the path, and is left out. The gas's vibrations are harmonic, with the film held. One whose force constant is negative or under 0.05 eV/Å² is listed as soft, and is raised to that wherever it's used. The film's strain energy is that of its atoms as they stand, with the gas taken away, minus the relaxed film's. Two of the film's atoms count as bonded up to 0.33 Å beyond their covalent radii's sum, but not a metal to a metal, Si or Ge, nor two cations that only share an edge. A bond is listed as broken or made only if their distance also changes by more than 0.5 Å.", "cells_with_a_value": 5, "doubts": ["Some of these results are doubtful; see the notes after them."], "median_barrier_to_permeation_eV": {"r²SCAN+rVV10": 4.82, "rev-vdW-DF2": 4.74, "PBE0-D3(BJ)": 5.17, "r²SCAN": 5.19}, "methods_with_dispersion_agree_on_that": {"on_the_sign": true, "spread_eV": 0.43, "as_a_percent_of_r²SCAN+rVV10's": 9}, "median_barrier_to_diffusion_eV": {"r²SCAN+rVV10": 3.61, "rev-vdW-DF2": 3.54, "PBE0-D3(BJ)": 3.62, "r²SCAN": 3.58}, "r²SCAN+rVV10's_medians_with_the_gas's_zero-point_energy_eV": {"permeation": 4.88, "diffusion": 3.6}, "rough_permeability": {"about": "By transition-state theory at each cell's highest top alone: (kT/h) × (q_top/q_gas) × exp(−E/kT) × L²/(3V) ÷ RT. E is the barrier to permeation with no zero-point energy, L the path's repeat and V the cell's volume. q_top is the partition function of the gas's vibrations there, less the lowest, and q_gas the free ideal gas's in a unit volume, both from the bottoms of their wells. Every method takes r²SCAN+rVV10's vibrations. For a dilute gas, the flux through a film is this times the difference in pressure, divided by the thickness. It leaves out other paths and tops, tunnelling, the film's own motion and any change in the film on heating. It's therefore uncertain by a power of ten at best, and by many where the barrier is high, the film is cold or the cells differ.", "median_log10_of_mol_per_m_s_Pa": {"25 °C": {"r²SCAN+rVV10": -98.2, "rev-vdW-DF2": -97.0, "PBE0-D3(BJ)": -104.3, "r²SCAN": -104.6}, "200 °C": {"r²SCAN+rVV10": -67.8, "rev-vdW-DF2": -67.0, "PBE0-D3(BJ)": -71.6, "r²SCAN": -71.8}, "400 °C": {"r²SCAN+rVV10": -52.3, "rev-vdW-DF2": -51.8, "PBE0-D3(BJ)": -55.0, "r²SCAN": -55.1}}, "r²SCAN+rVV10's_in_each_cell": {"25 °C": [-101.1, -95.6, -98.2, -107.2, -97.3], "200 °C": [-69.6, -66.0, -67.8, -73.5, -67.3], "400 °C": [-53.6, -51.0, -52.3, -56.4, -52.1]}}, "by_cell": {"cell 1": {"search": "The potential tried 70 windows and relaxed 135 hops among 82 sites, in 79,688 force calls. The path repeats after 11.4 Å. DFT was run at 9 of its 19 tops, and at 9 of rival paths. It found a dip beside the highest, and so searched on beyond that.", "highest_top": {"energy_above_the_free_gas_eV": {"r²SCAN+rVV10": 4.98, "rev-vdW-DF2": 4.91, "PBE0-D3(BJ)": 5.25, "r²SCAN": 5.38}, "r²SCAN+rVV10": {"it_is": "a converged saddle", "zero-point_energy_above_the_free_gas's_eV": 0.08, "gas's_wavenumbers_per_cm": [200, 330, 440, 520, 2230], "gas's_bonds_Å": [1.132], "nearest_contacts_Å": "N···O 2.03, N···O 2.19, N···O 2.29, N···Zr 2.29, N···O 2.30, N···O 2.52", "gas's_Bader_charge": -0.28, "from_its_centre_to_the_untouched_film's_nearest_atom_Å": 1.51, "film's_largest_move_Å": "O 0.84", "film's_strain_energy_eV": 1.85, "film's_bonds_changed": "none", "gas's_atoms_from_its_centre_Å": "N -0.43 0.31 -0.21; N 0.43 -0.31 0.21", "film's_atoms_within_4_Å_of_that_centre": "O -0.06 2.28 0.07; O -0.79 -1.55 -1.50; O -0.47 -0.92 2.11; Zr -0.52 -2.37 0.53; Zr 1.84 1.62 -0.70; O 2.15 0.60 1.43; O 1.06 0.85 -2.42; O 2.69 -0.77 -1.06; Zr -0.96 0.51 -2.84; O -2.54 0.80 -1.49; Zr 0.98 -1.99 -2.18; Zr 0.83 0.40 3.01; O -2.53 -2.03 0.84; O -2.89 0.45 1.67; O 1.21 -3.18 -0.48; Zr -2.20 2.74 -0.53; O -1.07 2.58 -2.32; Zr -3.66 -0.28 -0.22; O 0.32 2.40 2.89; Zr -2.50 -1.22 2.83; Zr 3.91 -0.46 0.62"}}, "barrier_to_diffusion_eV": {"r²SCAN+rVV10": 3.4, "rev-vdW-DF2": 3.21, "PBE0-D3(BJ)": 3.51, "r²SCAN": 3.41}, "the_step_across_that_top_in_r²SCAN+rVV10": {"gas's_move_Å": 0.9, "film's_largest_move_Å": 0.4, "top_above_the_minima_on_its_two_sides,_at_the_relaxations'_settings_eV": [0.74, 0.2]}}, "cell 2": {"search": "The potential tried 70 windows and relaxed 156 hops among 85 sites, in 77,234 force calls. The path repeats after 15.1 Å. DFT was run at 1 of its 19 tops, and at 5 of rival paths.", "highest_top": {"energy_above_the_free_gas_eV": {"r²SCAN+rVV10": 4.68, "rev-vdW-DF2": 4.71, "PBE0-D3(BJ)": 4.67, "r²SCAN": 5.04}, "r²SCAN+rVV10": {"it_is": "a converged saddle", "zero-point_energy_above_the_free_gas's_eV": 0.07, "gas's_wavenumbers_per_cm": [230, 290, 370, 470, 2270], "gas's_bonds_Å": [1.129], "nearest_contacts_Å": "N···O 2.25, N···O 2.28, N···Zr 2.32, N···O 2.52, N···Zr 2.59, N···O 2.60", "gas's_Bader_charge": -0.21, "from_its_centre_to_the_untouched_film's_nearest_atom_Å": 1.2, "film's_largest_move_Å": "O 1.41", "film's_strain_energy_eV": 2.5, "part_of_that_which_stays_once_the_film_is_relaxed_without_the_gas_eV": 0.1, "film's_bonds_changed": {"broken": {"Zr–O": 2}, "made": {"Zr–O": 2}}, "gas's_atoms_from_its_centre_Å": "N 0.46 -0.07 -0.32; N -0.46 0.07 0.32", "film's_atoms_within_4_Å_of_that_centre": "O -0.82 -1.81 -0.97; Zr 1.03 1.12 1.75; O 1.17 2.07 -0.01; Zr -1.10 -0.39 -2.36; O -1.55 1.44 -1.60; O 0.45 -0.78 2.51; O 1.41 -2.40 0.56; O 0.91 1.12 -2.76; Zr -0.47 -2.66 1.69; O 2.96 0.44 1.47; Zr 0.98 -2.86 -1.41; Zr 0.13 2.88 -1.69; O -2.43 -2.10 1.01; O -3.05 1.00 1.01; O -0.54 2.24 2.45; O 0.35 -1.50 -3.11; O 2.86 -1.54 -1.83; Zr 2.94 0.61 -2.40; Zr -3.02 2.43 -0.51; O -0.60 -3.90 0.03"}}, "barrier_to_diffusion_eV": {"r²SCAN+rVV10": 3.61, "rev-vdW-DF2": 3.54, "PBE0-D3(BJ)": 3.54, "r²SCAN": 3.58}, "the_step_across_that_top_in_r²SCAN+rVV10": {"gas's_move_Å": 3.4, "film's_largest_move_Å": 1.5, "smallest_ring_found_that_the_gas_passes_through": "Zr₅O₅", "top_above_the_minima_on_its_two_sides,_at_the_relaxations'_settings_eV": [2.33, 1.05]}}, "cell 3": {"search": "The potential tried 71 windows and relaxed 78 hops among 57 sites, in 48,794 force calls. The path repeats after 10.9 Å. DFT was run at 1 of its 6 tops, and at 0 of rival paths.", "highest_top": {"energy_above_the_free_gas_eV": {"r²SCAN+rVV10": 4.82, "rev-vdW-DF2": 4.74, "PBE0-D3(BJ)": 5.17, "r²SCAN": 5.19}, "r²SCAN+rVV10": {"it_is": "a converged saddle", "zero-point_energy_above_the_free_gas's_eV": 0.07, "gas's_wavenumbers_per_cm": [260, 340, 360, 400, 2240], "gas's_bonds_Å": [1.13], "nearest_contacts_Å": "N···O 2.21, N···O 2.33, N···O 2.36, N···Zr 2.37, N···O 2.39, N···Zr 2.45", "gas's_Bader_charge": -0.26, "from_its_centre_to_the_untouched_film's_nearest_atom_Å": 1.2, "film's_largest_move_Å": "O 1.91", "film's_strain_energy_eV": 2.49, "film's_bonds_changed": {"broken": {"Zr–O": 2}, "made": {"Zr–O": 2}}, "gas's_atoms_from_its_centre_Å": "N 0.17 0.14 -0.52; N -0.17 -0.14 0.52", "film's_atoms_within_4_Å_of_that_centre": "O 1.01 -2.12 0.16; O -1.62 -0.51 -1.65; O 1.61 1.26 1.20; Zr -0.99 -2.27 -0.41; Zr -1.73 1.51 -1.25; Zr -0.40 1.46 2.26; O 0.25 2.39 -1.34; O -1.29 2.43 0.75; O 2.47 -0.34 -1.60; O -2.05 0.20 2.28; Zr 3.30 -0.30 0.48; O -0.19 -2.34 -2.39; Zr 1.90 2.78 -0.14; O -3.39 0.90 -0.02; Zr 1.89 -2.38 -1.75; O -2.84 -2.05 0.48; O 2.50 -1.18 2.27; Zr 1.12 -2.72 2.21; O -0.78 -3.37 1.46"}}, "barrier_to_diffusion_eV": {"r²SCAN+rVV10": 3.86, "rev-vdW-DF2": 3.67, "PBE0-D3(BJ)": 4.22, "r²SCAN": 3.88}, "the_step_across_that_top_in_r²SCAN+rVV10": {"gas's_move_Å": 4.8, "film's_largest_move_Å": 2.0, "smallest_ring_found_that_the_gas_passes_through": "Zr₅O₅", "top_above_the_minima_on_its_two_sides,_at_the_relaxations'_settings_eV": [3.44, 0.73]}}, "cell 4": {"search": "The potential tried 70 windows and relaxed 141 hops among 70 sites, in 76,777 force calls. The path repeats after 10.8 Å. DFT was run at 1 of its 10 tops, and at 8 of rival paths. It found a dip beside the highest, and so searched on beyond that.", "highest_top": {"energy_above_the_free_gas_eV": {"r²SCAN+rVV10": 5.33, "rev-vdW-DF2": 5.21, "PBE0-D3(BJ)": 5.42, "r²SCAN": 5.72}, "r²SCAN+rVV10": {"it_is": "a converged saddle", "zero-point_energy_above_the_free_gas's_eV": 0.09, "gas's_wavenumbers_per_cm": [280, 340, 370, 490, 2400], "gas's_bonds_Å": [1.117], "nearest_contacts_Å": "N···O 2.09, N···O 2.21, N···Zr 2.34, N···O 2.37, N···Zr 2.39, N···O 2.45", "gas's_Bader_charge": -0.2, "from_its_centre_to_the_untouched_film's_nearest_atom_Å": 1.32, "film's_largest_move_Å": "O 1.12", "film's_strain_energy_eV": 3.78, "film's_bonds_changed": {"broken": {"Zr–O": 5}, "made": {"Zr–O": 4}}, "gas's_atoms_from_its_centre_Å": "N 0.38 0.38 0.16; N -0.38 -0.38 -0.16", "film's_atoms_within_4_Å_of_that_centre": "O -0.81 0.27 -2.11; O -0.60 -2.13 1.17; O -0.29 0.82 2.48; O -1.53 2.14 0.34; O 2.19 -0.43 1.47; Zr 0.34 2.44 1.26; O 2.33 0.46 -1.69; Zr 0.66 -1.20 2.57; Zr -2.22 -1.90 -0.22; O -2.83 -0.36 1.13; O -0.89 -2.32 -1.94; Zr -1.93 1.92 -1.65; Zr 0.86 0.96 -2.99; O 1.14 3.04 -0.50; Zr 3.31 -0.36 -0.19; O 2.15 2.13 1.88; O -3.14 -0.92 -1.75; O -0.42 2.72 -2.73; Zr -2.37 0.55 3.16"}}, "barrier_to_diffusion_eV": {"r²SCAN+rVV10": 4.27, "rev-vdW-DF2": 4.04, "PBE0-D3(BJ)": 4.27, "r²SCAN": 4.26}, "the_step_across_that_top_in_r²SCAN+rVV10": {"gas's_move_Å": 1.9, "film's_largest_move_Å": 1.3, "smallest_ring_found_that_the_gas_passes_through": "Zr₅O₅", "larger_ring_found_around_the_gas_at_the_top": "Zr₆O₆", "top_above_the_minima_on_its_two_sides,_at_the_relaxations'_settings_eV": [2.26, 0.11]}}, "cell 5": {"search": "The potential tried 74 windows and relaxed 125 hops among 66 sites, in 78,075 force calls. The path repeats after 11.2 Å. DFT was run at 3 of its 9 tops, and at 2 of rival paths.", "highest_top": {"energy_above_the_free_gas_eV": {"r²SCAN+rVV10": 4.74, "rev-vdW-DF2": 4.69, "PBE0-D3(BJ)": 5.0, "r²SCAN": 5.13}, "r²SCAN+rVV10": {"it_is": "a converged saddle", "zero-point_energy_above_the_free_gas's_eV": 0.09, "gas's_wavenumbers_per_cm": [310, 440, 450, 490, 2200], "gas's_bonds_Å": [1.137], "nearest_contacts_Å": "N···O 2.05, N···O 2.35, N···O 2.38, N···Zr 2.38, N···O 2.39, N···O 2.40", "gas's_Bader_charge": -0.26, "from_its_centre_to_the_untouched_film's_nearest_atom_Å": 1.52, "film's_largest_move_Å": "O 0.83", "film's_strain_energy_eV": 2.04, "film's_bonds_changed": "none", "gas's_atoms_from_its_centre_Å": "N 0.57 0.00 -0.06; N -0.57 0.00 0.06", "film's_atoms_within_4_Å_of_that_centre": "O 0.71 -1.21 -1.71; O 0.24 1.68 1.60; Zr -0.43 2.31 -0.48; Zr 0.29 -0.41 2.37; O 0.84 -2.06 1.12; O -1.85 1.03 -1.61; O -1.62 -1.92 -0.93; O -1.56 -1.18 1.95; Zr -1.02 -0.54 -2.69; O 1.72 2.43 -0.63; O 0.37 1.57 -2.65; Zr 0.34 -3.10 -0.87; O 2.22 0.44 2.61; Zr 2.17 2.23 1.55; O -2.23 1.78 2.06; Zr -2.64 -2.54 0.66; O 2.70 -2.48 -1.00; O -2.34 3.09 -0.32; O -0.96 0.58 3.83"}}, "barrier_to_diffusion_eV": {"r²SCAN+rVV10": 3.56, "rev-vdW-DF2": 3.42, "PBE0-D3(BJ)": 3.62, "r²SCAN": 3.57}, "the_step_across_that_top_in_r²SCAN+rVV10": {"gas's_move_Å": 5.2, "film's_largest_move_Å": 0.9, "smallest_ring_found_that_the_gas_passes_through": "Zr₄O₄", "top_above_the_minima_on_its_two_sides,_at_the_relaxations'_settings_eV": [3.3, 1.8]}}}, "notes_on_the_results": {"doubts": ["The gas broke up or bonded to the film in 56 of the learned potential's 1238 relaxations to a site. Those runs are left out. Many starts force it into tight places, so that share isn't a likelihood. Such a reaction could hold it more tightly, or carry it through in another form. A path also has to go round any hop in which it reacts, which can make the barrier far higher.", "The search in cell 1 stopped at its limit, so a lower path is more likely to have been missed there.", "The search in cell 2 stopped at its limit, so a lower path is more likely to have been missed there.", "The search in cell 4 stopped at its limit, so a lower path is more likely to have been missed there.", "The search in cell 5 stopped at its limit, so a lower path is more likely to have been missed there."]}, "run_times": ["r²SCAN+rVV10 relaxation and vibrations of the free gas, in VASP (2 atoms): 443 s on 16 vCPUs (Intel Xeon).", "single points in r²SCAN+rVV10, then rev-vdW-DF2, then r²SCAN, then PBE0-D3(BJ), in VASP, 16 runs (2 to 110 atoms): 156 to 5,860 s each on 16 vCPUs (AMD EPYC, Intel Xeon).", "r²SCAN+rVV10 relaxation of the film alone, in VASP, 14 runs (108 atoms): 256 to 1,586 s each on 16 vCPUs (AMD EPYC, Intel Xeon).", "the search for sites and paths with the learned potential PET-MAD-S 1.6, 5 runs (110 atoms): 6,980 to 12,054 s each on 16 vCPUs (AMD EPYC, Intel Xeon).", "r²SCAN+rVV10 relaxation of the gas at a site, in VASP, 12 runs (110 atoms): 341 to 770 s each on 16 vCPUs (AMD EPYC, Intel Xeon).", "r²SCAN+rVV10 search for the saddle at a top, in VASP, 41 runs (110 atoms): 626 to 4,678 s each on 16 vCPUs (AMD EPYC, Intel Xeon).", "r²SCAN+rVV10 second search for a saddle, with the electrons converged to 1e-7 eV, in VASP, 4 runs (110 atoms): 1,096 to 3,235 s each on 16 vCPUs (Intel Xeon).", "r²SCAN+rVV10 relaxations from both sides of the highest top, in VASP, 5 runs (110 atoms): 1,550 to 3,385 s each on 16 vCPUs (AMD EPYC, Intel Xeon).", "single points in r²SCAN+rVV10, in VASP, 10 runs (108 atoms): 287 to 845 s each on 16 vCPUs (AMD EPYC, Intel Xeon).", "r²SCAN+rVV10 vibrations of the gas in the held film, in VASP, 10 runs (110 atoms): 911 to 1,591 s each on 16 vCPUs (AMD EPYC, Intel Xeon)."]}